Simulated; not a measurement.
{"formula": "VGeAs", "space_group": "P4/nmm", "property": "plasma frequency and Fermi velocity", "method": {"name": "r²SCAN", "program": "The DFT code and BoltzTraP2 26.3.1", "known_error": "In our tests on 28 metals, its plasma frequencies missed the measured ones by 13% in the median and were mostly too high, most of all in the magnets Fe and FeSn, at 1.7 and 2.6 times the measured."}, "notes": ["BoltzTraP2 interpolated the bands from 525 irreducible k-points. The sums over the Fermi surface are at 300 K, without spin–orbit coupling. The plasma frequency is Drude's, unscreened. All electrons are taken to have one mean free path λ, which isn't calculated. Correlations that make electrons heavier are left out."], "values": {"plasma_frequency_eV": 1.82, "rms_fermi_velocity_1e5_m_per_s": 2.68, "resistivity_times_mean_free_path_1e-16_ohm_m2": 45.7, "lowest_plasma_frequency_eV": 1.72, "highest_plasma_frequency_eV": 1.87, "resistivity_times_mean_free_path_along_best_axis_1e-16_ohm_m2": 41.4, "resistivity_times_mean_free_path_along_worst_axis_1e-16_ohm_m2": 57.5}, "structure": {"origin_choice": 2, "cell": {"a": 3.482, "c": 7.522}, "sites": [["V", "2c", 0.25, 0.25, 0.2606], ["Ge", "2a", 0.75, 0.25, 0], ["As", "2c", 0.25, 0.25, 0.6091]], "relaxed_in": "r²SCAN", "starting_structure": "a calculated one from the Alexandria database"}, "ground_state": {"method": "r²SCAN", "program": "dft", "energy_above_hull_meV_per_atom": 164, "magnetic_order": "none"}, "notes_on_the_results": {"notes": ["The plasma frequency is 1.87 eV in the ab plane and 1.72 along c, with a root mean square of 1.82. On their own k-mesh, these sums have 0.27 states per eV and atom at the Fermi level.", "The resistivity times λ is 41.4 × 10⁻¹⁶ Ω m² in the ab plane and 57.5 along c, with a harmonic mean of 45.7."]}, "run_times": {"this_property": ["r²SCAN single point with band energies, 4 runs (6 atoms, 486 k-points): from 18 s (bands at 90 k-points) to 29 s (bands at 320 k-points) on 4 vCPUs (Intel Xeon), summing to 1.7 min.", "r²SCAN single point with band energies (6 atoms, 486 k-points, bands at 525 k-points): 9 s on 16 vCPUs (Intel Xeon).", "BoltzTraP2, band interpolation and Boltzmann transport, 3 runs (6 atoms, 6 bands): from 3 s (90 irreducible k-points) to 5 s (525 irreducible k-points) on 4 vCPUs (Intel Xeon), summing to 12 s.", "Together these used 10 vCPU-minutes."]}}